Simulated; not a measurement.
{"formula": "Mn3Sn2V(PO4)6", "space_group": "R3", "property": "electric field gradients and quadrupole couplings", "method": {"name": "r²SCAN+U (U = 1.7 eV on Mn and 1 eV on V)", "program": "dft", "known_error": "In our tests on 74 crystals, none a known magnet or with a U, 83 quadrupole couplings lay typically 10% from the measured ones, but small ones can be far off, and in four salts with nearly degenerate d orbitals Fe's Mössbauer splittings were mostly 1.6 to 3 times too large."}, "notes": ["The gradients are for atoms at rest. Vzz is the tensor's principal value of largest size. A coupling is the size of eQVzz/h, for the isotope's tabulated quadrupole moment Q (Stone, IAEA, INDC(NDS)-0833, 2021). A site's number counts its element's sites in the structure's order.", "Spin–orbit coupling is left out, which can move the gradients at and beside Sn. In our tests it moved some heavy elements' by next to nothing, and Bi's in Bi₂Se₃ by over half.", "The gradients are those of the magnetic state, whose order, uneven filling of the orbitals or slight distortion can give a site a gradient or an asymmetry that the structure's symmetry forbids. Where it makes a site's atoms differ, the largest is given. An NQR line leaves out the hyperfine field of that order, which would split it.", "The remaining notes are on the crystal's structure and ground state.", "In our tests on oxides, the gap in r²SCAN with a U missed measured ones by 0.5 eV on average, and was about as often too wide as too narrow.", "r²SCAN+U can choose the wrong magnetic order, or give one to a crystal that really has none."], "caution": "The crystal's structure or ground state is in some doubt; see the notes after the results.", "structure": {"cell": {"a": 8.516, "c": 21.74}, "sites": [["Mn", "3a", 0, 0, 0], ["Mn", "3a", 0, 0, 0.1999], ["Mn", "3a", 0, 0, 0.5042], ["Sn", "3a", 0, 0, 0.3509], ["Sn", "3a", 0, 0, 0.85], ["V", "3a", 0, 0, 0.7037], ["P", "9b", 0.0028, 0.7084, 0.0965], ["P", "9b", 0.0337, 0.3686, 0.274], ["O", "9b", 0.0177, 0.2306, 0.5455], ["O", "9b", 0.0254, 0.1877, 0.9445], ["O", "9b", 0.0239, 0.1957, 0.6607], ["O", "9b", 0.0509, 0.1962, 0.2844], ["O", "9b", 0.1131, 0.6665, 0.8258], ["O", "9b", 0.1734, 0.7043, 0.711], ["O", "9b", 0.1621, 0.6831, 0.4277], ["O", "9b", 0.1897, 0.7216, 0.0831]], "relaxed_in": "r²SCAN+U (U = 1.7 eV on Mn and 1 eV on V)", "starting_structure": "a calculated one from the Alexandria database"}, "values": {"sites": {"Mn1": {"Vzz_1e21_V_per_m2": 0.32, "asymmetry": 0.0, "isotope": "55Mn", "quadrupole_coupling_size_MHz": 2.57, "highest_NQR_line_MHz": 0.771}, "Mn2": {"Vzz_1e21_V_per_m2": 2.0, "asymmetry": 0.0, "isotope": "55Mn", "quadrupole_coupling_size_MHz": 15.9, "highest_NQR_line_MHz": 4.78}, "Mn3": {"Vzz_1e21_V_per_m2": 1.88, "asymmetry": 0.0, "isotope": "55Mn", "quadrupole_coupling_size_MHz": 15.0, "highest_NQR_line_MHz": 4.5}, "Sn1": {"Vzz_1e21_V_per_m2": -5.94, "asymmetry": 0.0}, "Sn2": {"Vzz_1e21_V_per_m2": -9.91, "asymmetry": 0.0}, "V": {"Vzz_1e21_V_per_m2": -9.78, "asymmetry": 0.0, "Vzz_axis": "along c", "isotope": "51V", "quadrupole_coupling_size_MHz": 12.3, "highest_NQR_line_MHz": 2.63}, "P1": {"Vzz_1e21_V_per_m2": -3.17, "asymmetry": 0.3}, "P2": {"Vzz_1e21_V_per_m2": -2.98, "asymmetry": 0.34}, "O1": {"Vzz_1e21_V_per_m2": 9.27, "asymmetry": 0.24, "isotope": "17O", "quadrupole_coupling_size_MHz": 5.74, "highest_NQR_line_MHz": 1.7}, "O2": {"Vzz_1e21_V_per_m2": 10.6, "asymmetry": 0.64, "isotope": "17O", "quadrupole_coupling_size_MHz": 6.56, "highest_NQR_line_MHz": 1.84}, "O3": {"Vzz_1e21_V_per_m2": 10.0, "asymmetry": 0.22, "isotope": "17O", "quadrupole_coupling_size_MHz": 6.21, "highest_NQR_line_MHz": 1.84}, "O4": {"Vzz_1e21_V_per_m2": 11.1, "asymmetry": 0.58, "isotope": "17O", "quadrupole_coupling_size_MHz": 6.9, "highest_NQR_line_MHz": 1.96}, "O5": {"Vzz_1e21_V_per_m2": 9.07, "asymmetry": 0.19, "isotope": "17O", "quadrupole_coupling_size_MHz": 5.61, "highest_NQR_line_MHz": 1.67}, "O6": {"Vzz_1e21_V_per_m2": 12.5, "asymmetry": 0.14, "isotope": "17O", "quadrupole_coupling_size_MHz": 7.73, "highest_NQR_line_MHz": 2.31}, "O7": {"Vzz_1e21_V_per_m2": 9.39, "asymmetry": 0.46, "isotope": "17O", "quadrupole_coupling_size_MHz": 5.81, "highest_NQR_line_MHz": 1.68}, "O8": {"Vzz_1e21_V_per_m2": 11.3, "asymmetry": 0.54, "isotope": "17O", "quadrupole_coupling_size_MHz": 6.99, "highest_NQR_line_MHz": 2.0}}}, "ground_state": {"method": "r²SCAN+U", "program": "dft", "energy_above_hull_meV_per_atom": 114, "magnetic_order": "ferromagnetic", "kind_of_order_is_decided_in_this_method": false}, "notes_on_the_results": {"notes": ["By Löwdin's projections, V's d orbitals hold 3.08 electrons, and dxy + dx²−y² − (dxz + dyz)/2 − dz² is −0.62, with z along the axis of Vzz. These counts move charge from anions to cations, so they compare only between sites with like neighbours, and to about 0.03 electron. A positive imbalance makes Vzz more positive, but uneven p orbitals, which aren't counted, often outweigh it.", "The remaining notes are on the crystal's structure and ground state.", "The magnetic order is undecided, since the lowest states are too close to rank with confidence.", "The gap depends on the order: in r²SCAN+U and on the same k-points, another state, with opposed spins and no net moment, has a gap that is 0.09 eV wider.", "The electrons with a U may settle in several states, and this is the lowest that a search found in this cell."]}, "run_times": {"this_property": ["r²SCAN+U single point with electric field gradients (36 atoms, 98 k-points, spin-polarised): 60 s on 16 vCPUs (AMD EPYC).", "r²SCAN+U single point (36 atoms, 98 k-points, spin-polarised): 78 s on 16 vCPUs (AMD EPYC).", "Together these used 37 vCPU-minutes."]}}